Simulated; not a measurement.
{"formula": "Sr2Cu3O5", "space_group": "Immm", "property": "dielectric response", "method": {"name": "PBEsol+U (U = 7 eV on Cu) perturbation theory, at 0 K, in its magnetic order and averaged over that order's domains", "program": "dft", "known_error": "In our tests of PBEsol on magnetic insulators, nearly all with a U, the electronic permittivity was typically 17% above the measured one (17 crystals, whose mean errors ran from 5 to 40%), and the static one typically 15% off, mostly too high, and at worst by about 43% (19, many measured at room temperature)."}, "notes": ["The indices and the reflectance, at normal incidence, hold well below the gap and above the vibrations, and the polarisability is by Clausius and Mossotti's relation. A single permittivity is a mean over directions, and the single index and the reflectance follow from the mean electronic permittivity. The principal indices are listed lowest first, and the birefringence is their spread.", "Tensors have x along a and y in the plane of a and b, and a Born tensor is that of the atom at its site's listed position, with a row for each direction of the field. An element's sites are numbered in the structure's order.", "The listed frequencies are harmonic, at Γ and transverse, with each degenerate set given once, and a negative one is imaginary. Stability away from Γ wasn't calculated.", "The remaining notes are on the crystal's structure and ground state.", "A real form can lie above another if it is made at high pressure or temperature. DFT can also misrank two forms, as r²SCAN puts rutile above anatase, and hcp Co above bcc.", "r²SCAN can choose the wrong magnetic order, or give one to a crystal that really has none."], "caution": "Some of these results are doubtful; see the notes after them.", "structure": {"cell": {"a": 3.409, "b": 3.902, "c": 18.587}, "sites": [["Sr", "4i", 0, 0, 0.3941], ["Cu", "2a", 0, 0, 0], ["Cu", "4i", 0, 0, 0.2112], ["O", "2d", 0.5, 0, 0.5], ["O", "4i", 0, 0, 0.1039], ["O", "4j", 0.5, 0, 0.2823]], "relaxed_in": "r²SCAN", "starting_structure": "a calculated one from the Materials Project"}, "values": {"static_permittivity": null, "electronic_permittivity": 9.2, "ionic_permittivity": null, "refractive_index": 3.03, "principal_refractive_indices": [2.331, 3.074, 3.568], "birefringence": 1.237, "reflectance_below_the_gap": 0.254, "electronic_polarisability_Å3_per_formula_unit": 21.5, "static_permittivity_tensor": null, "electronic_permittivity_tensor": [[5.43, 0, 0], [0, 12.7, 0], [0, 0, 9.45]], "born_charges_e": [{"site": "Sr", "mean": 2.55, "tensor": [[2.91, 0, 0], [0, 2.35, 0], [0, 0, 2.4]]}, {"site": "Cu1", "mean": 1.82, "tensor": [[0.15, 0, 0], [0, 2.92, 0], [0, 0, 2.38]]}, {"site": "Cu2", "mean": 2.47, "tensor": [[2.28, 0, 0], [0, 2.62, 0], [0, 0, 2.52]]}, {"site": "O1", "mean": -2.23, "tensor": [[-1.66, 0, 0], [0, -3.5, 0], [0, 0, -1.54]]}, {"site": "O2", "mean": -2.21, "tensor": [[-1.8, 0, 0], [0, -1.71, 0], [0, 0, -3.13]]}, {"site": "O3", "mean": -2.61, "tensor": [[-2.64, 0, 0], [0, -2.98, 0], [0, 0, -2.21]]}], "infrared_active_frequencies_cm-1": [-59, 124, 139, 141, 160, 178, 181, 218, 251, 301, 309, 383, 494, 520, 528], "permittivity_that_each_adds": null, "other_optical_frequencies_cm-1": [-70, 82, 107, 161, 177, 196, 200, 250, 292, 314, 525, 561], "highest_polar_longitudinal_frequency_cm-1": 576}, "ground_state": {"method": "r²SCAN", "program": "dft", "energy_above_hull_meV_per_atom": 46, "magnetic_order": "antiferromagnetic"}, "notes_on_the_results": {"notes": ["Perturbation theory here doesn't take r²SCAN with spin, so the crystal was relaxed again in PBEsol+U, with a U of 7 eV on Cu. These results are for that crystal, and the structure that is given is the one from which it began. The new cell is 0.7% smaller, and its gap on the k-mesh is 0.71 eV.", "The static permittivity is too unsure to count as a result. A vibration at Γ is imaginary, at 70i cm⁻¹, so in PBEsol+U the crystal would distort, unless zero-point motion or heat holds it. The ions' response holds only at a minimum. Moving the atoms along the vibration at 70i cm⁻¹ would lower the space group to C2/m. From the electrons and the real vibrations alone, the static permittivity would be 27.8 along a, 20.1 along b and 19.4 along c, with a mean of 22.4.", "The lowest optical vibration's kinetic energy is 53% Cu and 44% O, and the highest one's 90% O and 10% Cu.", "By site, the lowest vibration's kinetic energy is 53% Cu2, 23% O2 and 21% O3.", "With so narrow a gap the electronic permittivity can be far off.", "Whether it has a gap depends on its magnetic state, since it is a metal in at least one other that was tried.", "The structure's symmetry forbids piezoelectricity.", "A separate calculation in HSE06, on the structure that is given, gave a mean electronic permittivity of 4.98. HSE06 was usually the nearer to measurement in our tests on magnets, so this record's electronic permittivity and indices may be too high by more than its known error says. But with so narrow a gap HSE06's can be far off too.", "The remaining notes are on the crystal's structure and ground state.", "Another structure of this formula, one from the Materials Project in space group Cmmm, lies 38 meV per atom below the crystal.", "Without a U, the gap in r²SCAN of a compound with moments on an open d shell can be several times too narrow."]}, "run_times": {"this_property": ["PBEsol+U single point, 4 runs (20 atoms, spin-polarised): from 8 s (36 k-points, light settings) to 27 s (40 k-points) on 4 vCPUs, summing to 64 s.", "PBEsol+U single point, 2 runs (20 atoms, spin-polarised): 21 s (240 k-points) and 27 s (162 k-points) on 16 vCPUs (AMD EPYC).", "PBEsol+U search for the lowest filling of the orbitals, 2 runs (20 atoms, 12 k-points, spin-polarised, light settings): 8 to 18 s each on 4 vCPUs (Intel Xeon).", "PBEsol+U relaxation (20 atoms, 108 k-points, spin-polarised, 7 steps): 73 s on 16 vCPUs (AMD EPYC).", "PBEsol+U single point with band energies, 3 runs (20 atoms, 162 k-points, spin-polarised): from 10 s (bands at 15 k-points) to 28 s (bands at 213 k-points) on 16 vCPUs (AMD EPYC), summing to 53 s.", "PBEsol+U DFPT Γ-point phonons, permittivity and Born charges with their ground state (20 atoms, 108 k-points, 160-point k-mesh for the field's response in a reduced basis, spin-polarised): 37 min on 16 vCPUs (AMD EPYC).", "Together these used 11 vCPU-hours."]}}